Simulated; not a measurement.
{"formula": "MnPt6Al", "space_group": "P4/mmm", "property": "magnetic moments under pressure", "method": {"name": "r²SCAN, from cells of slightly less and more volume with the shape and atoms relaxed, at 0 K", "program": "dft", "known_error": "In our tests of r²SCAN on three strongly magnetic metals, the net moment's fall with pressure was within 12% of the measured one in two of them, but three times too small in YFe₂, and in 29 crystals whose d ln m/d ln V was 1 or more, another meta-GGA found no magnetic order in half, and typically differed by a factor of two in the rest."}, "notes": ["The values leave out spin–orbit coupling.", "The remaining notes are on the crystal's structure and ground state.", "r²SCAN can give a metal moments that are too large, or that the real one lacks, and can choose the wrong order."], "values": {"log_moment_slope_with_log_volume": 0.53, "hydrostatic_bulk_modulus_GPa": 236}, "structure": {"cell": {"a": 3.907, "c": 7.778}, "sites": [["Mn", "1a", 0, 0, 0], ["Pt", "1c", 0.5, 0.5, 0], ["Pt", "1d", 0.5, 0.5, 0.5], ["Pt", "4i", 0, 0.5, 0.253], ["Al", "1b", 0, 0, 0.5]], "relaxed_in": "r²SCAN", "starting_structure": "a calculated one from the Alexandria database"}, "ground_state": {"method": "r²SCAN", "program": "dft", "energy_above_hull_meV_per_atom": 14, "magnetic_order": "ferromagnetic"}, "notes_on_the_results": {"notes": ["With 2% less and more volume (steps of 0.02 in ln V), and the shape and atoms relaxed, in the same magnetic order, the pressure changes by +4.96 and −4.48 GPa, which is a bulk modulus of 236 GPa. Each 1% of volume changes a by 0.34% and c by 0.32%.", "The integral of the spin density's size, which is 0.65 μB per atom, changes by −1.07% when squeezed and by +1.06% when stretched, so d ln m/d ln V is 0.53. The net moment changes by −0.054 and +0.050 μB per formula unit."]}, "run_times": {"this_property": ["r²SCAN relaxation in a fixed cell, 7 runs (8 atoms, 810 k-points, spin-polarised): from 9 s to 29 s (both of those: 3 steps) on 16 vCPUs, summing to 2.2 min."]}}